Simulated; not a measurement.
{"formula": "Y2RuPt3Ga4", "space_group": "P-4m2", "property": "electric field gradients and quadrupole couplings", "method": {"name": "r²SCAN", "program": "dft", "known_error": "These runs use's own PAW data, which differ from the ground state's."}, "notes": ["The gradients are for atoms at rest. Vzz is the tensor's principal value of largest size. A coupling is the size of eQVzz/h, for the isotope's tabulated quadrupole moment Q (Stone, IAEA, INDC(NDS)-0833, 2021). A site's number counts its element's sites in the structure's order.", "Spin–orbit coupling is left out, which can move the gradients at and beside Pt. In our tests it moved some heavy elements' by next to nothing, and Bi's in Bi₂Se₃ by over half."], "caution": "Some of these results are doubtful; see the notes after them.", "structure": {"cell": {"a": 4.25, "c": 10.099}, "sites": [["Y", "2g", 0, 0.5, 0.2364], ["Ru", "1a", 0, 0, 0], ["Pt", "1b", 0.5, 0.5, 0], ["Pt", "2g", 0, 0.5, 0.6328], ["Ga", "1c", 0.5, 0.5, 0.5], ["Ga", "1d", 0, 0, 0.5], ["Ga", "2g", 0, 0.5, 0.8742]], "relaxed_in": "r²SCAN", "starting_structure": "a calculated one from the Alexandria database"}, "values": {"sites": {"Y": {"Vzz_1e21_V_per_m2": 1.39, "asymmetry": 0.78}, "Ru": {"Vzz_1e21_V_per_m2": 6.16, "asymmetry": 0.0, "isotope": "101Ru", "quadrupole_coupling_size_MHz": 68.5, "highest_NQR_line_MHz": 20.5}, "Pt1": {"Vzz_1e21_V_per_m2": 26.8, "asymmetry": 0.0, "Vzz_axis": "along c"}, "Pt2": {"Vzz_1e21_V_per_m2": 1.71, "asymmetry": 0.96, "Vzz_axis": "at right angles to c"}, "Ga1": {"Vzz_1e21_V_per_m2": -1.04, "asymmetry": 0.0, "isotope": "69Ga", "quadrupole_coupling_size_MHz": 4.31, "highest_NQR_line_MHz": 2.15}, "Ga2": {"Vzz_1e21_V_per_m2": -1.22, "asymmetry": 0.0, "isotope": "69Ga", "quadrupole_coupling_size_MHz": 5.04, "highest_NQR_line_MHz": 2.52}, "Ga3": {"Vzz_1e21_V_per_m2": 2.11, "asymmetry": 0.88, "isotope": "69Ga", "quadrupole_coupling_size_MHz": 8.71, "highest_NQR_line_MHz": 4.89}}}, "ground_state": {"method": "r²SCAN", "program": "dft", "energy_above_hull_meV_per_atom": 26, "magnetic_order": "none"}, "notes_on_the_results": {"notes": ["At Pt2, a coarser mesh of k-points changes the gradient by 17%.", "By Löwdin's projections in the DFT code, Pt1's d orbitals hold 8.96 electrons, and dxy + dx²−y² − (dxz + dyz)/2 − dz² is −0.09, with z along the axis of Vzz; Pt2's d orbitals hold 9.03 electrons, and dxy + dx²−y² − (dxz + dyz)/2 − dz² is 0.00, with z along the axis of Vzz. These counts move charge from anions to cations, so they compare only between sites with like neighbours, and to about 0.03 electron. A positive imbalance makes Vzz more positive, but uneven p orbitals, which aren't counted, often outweigh it.", "The gradient at Pt1 and Pt2 is what is left of large parts that cancel.", "At Y, Ru, Ga1, Ga2 and Ga3, a coarser mesh of k-points may change the gradient by up to a quarter, or by 0.04 × 10²¹ V/m² where it is small.", "We haven't compared a gradient at Pt1 and Pt2 with measurement, so the known error doesn't cover it.", "Where the asymmetry is near 1, Vzz's sign and axis say little."]}, "run_times": {"this_property": ["r²SCAN single point with electric field gradients (10 atoms, 2,250 k-points): 55 s on 4 vCPUs (Intel Xeon).", "r²SCAN single point with electric field gradients on a coarser k-mesh as a check (10 atoms, 1,024 k-points): 58 s on 4 vCPUs (Intel Xeon).", "r²SCAN single point (10 atoms, 486 k-points): 45 s on 4 vCPUs (AMD EPYC).", "Together these used 11 vCPU-minutes."]}}